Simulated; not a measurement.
{"formula": "TaFe2", "space_group": "P6_3/mmc", "property": "surface energy and work function", "of": {"face": "(1 0 -1 1)", "terminations": ["half a plane of Ta, with 2 Fe at 0.53 Å beneath it as cut", "half a plane of Ta, with TaFe at 0.66 Å beneath it as cut"]}, "method": {"name": "r²SCAN on a slab", "program": "dft", "known_error": "In our r²SCAN tests on four faces of Fe and Ni, work functions were 0.25 to 1.0 eV too low, and Fe's mean surface energy matched measurement; other magnets' are untested."}, "notes": ["The slab was started in the crystal's magnetic order, and no other was tried at the face.", "The surface stress is rough: in our test on one face of a metal, it went from 0.8 to 1.9 N/m with the mesh and the thickness.", "The moments are sizes, for each element's outermost atoms, however deep those lie. Each is within a sphere whose radius is about 0.4 of its atom's shortest bond, so a change in that bond at the face changes the value by that alone.", "The cut leaves half of one plane on each side, and a face that ends in a whole plane can have very different values.", "The slab's two sides differ, so its energy and stress are their means, and any pair of numbers is in the order of the terminations.", "The slab is bare and stoichiometric. A learned potential (PET-OMat) chose its cut and starting positions, from which r²SCAN relaxed it, with its middle held. A reconstruction may have been missed, and no other thickness was tried.", "The values leave out spin–orbit coupling.", "The remaining notes are on the crystal's structure and ground state.", "r²SCAN can give a metal moments that are too large, or that the real one lacks, and can choose the wrong order."], "structure": {"cell": {"a": 4.863, "c": 7.907}, "sites": [["Ta", "4f", "1/3", "2/3", 0.0578], ["Fe", "2a", 0, 0, 0], ["Fe", "6h", 0.8307, 0.6614, 0.25]], "relaxed_in": "r²SCAN", "starting_structure": "a calculated one from the Materials Project", "slab": {"atoms": 72, "thickness_A": 11.2, "surface_cell": {"a": 4.86, "b": 17.92, "gamma": 90.0}}}, "values": {"mean_surface_energy_J_per_m2": 2.98, "work_function_eV": [4.2, 4.12], "mean_tensile_surface_stress_averaged_over_directions_N_per_m": 1.8, "outer_atoms_move_out_from_slab_middle_A": [{"Ta": -0.34}, {"Ta": -0.34}], "moment_within_spheres_of_topmost_atoms_μB": [{"Fe": 2.79}, {"Fe": 2.87}], "their_moment_within_spheres_in_the_crystal_μB": [{"Fe": 2.45}, {"Fe": 2.45}]}, "ground_state": {"method": "r²SCAN", "program": "dft", "energy_above_hull_meV_per_atom": 0, "magnetic_order": "ferromagnetic"}, "notes_on_the_results": {"notes": ["The cut breaks 43.6 Ta–Fe (2.80 to 2.87 Å), 16.1 Fe–Fe (2.39 to 2.47 Å) and 6.9 Ta–Ta (2.95 to 3.04 Å) bonds per nm², for the two new faces together.", "Another cut of this face gives 3.0 J/m², as the mean of its two sides.", "Another cut of this face gives 2.93 J/m²."]}, "run_times": {"this_property": ["The learned potential PET-OMat, first guess at the structure, which DFT may not use (12 atoms): 10 s on 4 vCPUs (AMD EPYC).", "The learned potential PET-OMat, screening and relaxations of candidate slabs, 3 runs (at most 96 atoms): from 67 s (1 face) to 3.3 min (12 faces) on 16 vCPUs (AMD EPYC), summing to 5.7 min.", "r²SCAN relaxation in a fixed cell, 6 runs (spin-polarised, cell with vacuum): from 69 s (36 atoms, 40 k-points, 5 steps) to 13 min (72 atoms, 24 k-points, 6 steps) on 16 vCPUs (AMD EPYC), summing to 27 min.", "r²SCAN single point, 10 runs (spin-polarised): from 18 s (12 atoms, 1,296 k-points) to 10 min (72 atoms, 48 k-points, cell with vacuum) on 16 vCPUs (AMD EPYC), summing to 31 min.", "Together these used 17 vCPU-hours.", "These runs were for 6 cuts of its faces together."]}}